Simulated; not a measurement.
{"series": "A molecule breaks one of a surface atom's bonds (the etchant: HCl; the proton's relay: none; the surface: Si(100)-(2×1), with one Cl on each dimer atom; the site: 1; the atom's end groups: Cl; the atom's bonds to the solid: 3; the dopant: As; the kind of bond: one to the solid)", "what_changes": "the bond", "about": "These values are gathered from the members' own records, and the series may have further members that aren't given here. A pair of members is compared in the methods that have both. The methods disagree on it if two put it in opposite orders, each by more than any stated margin, and it's otherwise too close to tell if one is within that margin. Signs are counted likewise. A percentage is null where the mean size is within the margin. Agreement between methods doesn't show that they're right.", "quantities": [{"quantity": "the barrier from the lowest earlier minimum on the surface to the saddle, in eV"}, {"quantity": "the largest rise on the whole way from the reactants to the products, any desorption included, in eV"}, {"quantity": "the saddle's energy from the gas, in eV"}, {"quantity": "the adsorption energy, in eV", "methods_and_checks": ["Plane-wave PAW DFT on slabs in VASP 6.6.1, with no zero-point terms. A learned potential proposed the structures, r²SCAN+rVV10 converged them, and any other method is a single point on those. Where 17 saddles from the same search were set against experiments, mostly for small molecules on silicon and metals, r²SCAN+rVV10's energy from the gas was off by 0.38 eV on average (70% of their mean size), and too low in 16. Against seven measured activation energies of eliminations from silanes, halodisilanes and germanes in the gas, r²SCAN+rVV10 with zero-point terms was off by 0.18 eV on average (8%), and missed our mark on the changes between like reactions (0.28 eV off, or about 100% of their mean size). On those molecules ωB97M-V (7%) and CCSD(T) (5%) met our marks. The highest step of one atom's removal didn't predict the measured activation energies of eight whole etches of Si and SiO₂, and missed our mark. Three of those, all by halogens or their atoms, had a stage for which no path to a stable product was found, and the other five were off by 0.8 eV on average (about 80%). These checks, and any counts of repeated searches, are from calculations in our DFT code, another code. The quickest 26 of 28 steps that were searched afresh in both codes had the same sort of outcome, though in one a search found only a part of the path. Their r²SCAN+rVV10 barriers and other energies differed by a mean 0.018 eV (under 2%), and by at most 0.05 eV but for two reaction energies (0.13 and 0.28 eV), whose searches probably found different products. The other 2 weren't compared. RPBE has no dispersion term, so can put a state that dispersion binds, as it does a large adsorbed molecule, far too high. The methods' agreement is therefore also counted without it."], "agreement": {"margin": 0.03, "all methods but RPBE": {"on_each_pair's_order": {"agree": 0, "disagree": 0, "too_close_to_tell": 1}}, "all methods": {"on_each_pair's_order": {"agree": 0, "disagree": 0, "too_close_to_tell": 1}}, "HSE06-D3(BJ) against r²SCAN+rVV10": {"on_each_pair's_order": {"agree": 0, "disagree": 0, "too_close_to_tell": 1}, "mean_difference": 0.0, "mean_absolute_difference_as_percent_of_the_mean_size": 6.1}, "rev-vdW-DF2 against r²SCAN+rVV10": {"on_each_pair's_order": {"agree": 0, "disagree": 0, "too_close_to_tell": 1}, "mean_difference": 0.02, "mean_absolute_difference_as_percent_of_the_mean_size": 12.1}, "RPBE against r²SCAN+rVV10": {"on_each_pair's_order": {"agree": 0, "disagree": 0, "too_close_to_tell": 1}, "mean_difference": 0.225, "mean_absolute_difference_as_percent_of_the_mean_size": 136.4}}}, {"quantity": "the reaction energy, in eV", "methods_and_checks": ["Plane-wave PAW DFT on slabs in VASP 6.6.1, with no zero-point terms. A learned potential proposed the structures, r²SCAN+rVV10 converged them, and any other method is a single point on those. Where 17 saddles from the same search were set against experiments, mostly for small molecules on silicon and metals, r²SCAN+rVV10's energy from the gas was off by 0.38 eV on average (70% of their mean size), and too low in 16. Against seven measured activation energies of eliminations from silanes, halodisilanes and germanes in the gas, r²SCAN+rVV10 with zero-point terms was off by 0.18 eV on average (8%), and missed our mark on the changes between like reactions (0.28 eV off, or about 100% of their mean size). On those molecules ωB97M-V (7%) and CCSD(T) (5%) met our marks. The highest step of one atom's removal didn't predict the measured activation energies of eight whole etches of Si and SiO₂, and missed our mark. Three of those, all by halogens or their atoms, had a stage for which no path to a stable product was found, and the other five were off by 0.8 eV on average (about 80%). These checks, and any counts of repeated searches, are from calculations in our DFT code, another code. The quickest 26 of 28 steps that were searched afresh in both codes had the same sort of outcome, though in one a search found only a part of the path. Their r²SCAN+rVV10 barriers and other energies differed by a mean 0.018 eV (under 2%), and by at most 0.05 eV but for two reaction energies (0.13 and 0.28 eV), whose searches probably found different products. The other 2 weren't compared. RPBE has no dispersion term, so can put a state that dispersion binds, as it does a large adsorbed molecule, far too high. The methods' agreement is therefore also counted without it."], "agreement": {"margin": 0.03, "all methods but RPBE": {"on_each_pair's_order": {"agree": 1, "disagree": 0}}, "all methods": {"on_each_pair's_order": {"agree": 1, "disagree": 0}}, "HSE06-D3(BJ) against r²SCAN+rVV10": {"on_each_pair's_order": {"agree": 1, "disagree": 0}, "mean_difference": 0.05, "mean_absolute_difference_as_percent_of_the_mean_size": 23.8}, "rev-vdW-DF2 against r²SCAN+rVV10": {"on_each_pair's_order": {"agree": 1, "disagree": 0}, "mean_difference": 0.035, "mean_absolute_difference_as_percent_of_the_mean_size": 16.7}, "RPBE against r²SCAN+rVV10": {"on_each_pair's_order": {"agree": 1, "disagree": 0}, "mean_difference": 0.935, "mean_absolute_difference_as_percent_of_the_mean_size": 445.2}}}]}